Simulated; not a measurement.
{"material": "amorphous Si₆₇Ti₁₅Al₁₀P₈ oxide", "family": "silicate glasses and oxynitrides", "design": {"base": "Si", "second": "Al", "second_percent": 10, "third": "Ti", "third_percent": 15, "fourth": "P", "fourth_percent": 8, "nitrogen": 0}, "nominal_atomic_percent": {"Al": 3.34, "O": 66.56, "P": 2.68, "Si": 22.41, "Ti": 5.02}, "method": "One cell of this glass, which learned potentials quenched from the melt and DFT then relaxed. One cell's values scatter about the glass's. Springs kept the hot anions from pairing. So fast a quench leaves more disorder than a real glass has, and the composition may really crystallise or unmix. VASP then calculated the cells in r²SCAN+rVV10 at one k-point, without spin. A cell counts as relaxed if no force is over 0.15 eV/Å. A learned potential proposes how the ions follow a strain or a field, and directions in which it slides are pinned. That can leave one cell's modulus a fifth too high. The moduli are Voigt's averages, an upper bound. Neighbours are counted within 1.32 times the cation's usual distance to its three nearest anions, and their means are over the cations. The mean bond length averages each kind of bond's median. The formation energy is from the elements' crystals and molecules, whose runs had their own cutoff and k-meshes, with no correction. The electrons' responses are plain r²SCAN's. The spectrum is of independent electrons on a finer mesh, with the empty bands raised by HSE06's shift. Tauc's line is fitted where α is 30,000 to 100,000 per cm, and no gap is given where it ends well below the cells' lowest transitions. The index is at 633 nm, from ε∞ in a finite field, with that spectrum's dispersion.", "check_against_measurements": {"summary": "Against measurements on dense films and bulk glasses of oxides and oxynitrides, this method's mean error, and its root-mean-square error in a change, were: density 1% low and 5% (45 cases); Young's modulus 18% low and 21% (29 cases); index 1% high and 3% (34 cases); dielectric constant κ 3% low and 37% (76 cases); Tauc gap 13% low and 23% (31 cases, and 1 with no value). Over amorphous materials of all sorts, they were 1% high and 2% for 50 bond lengths, and 1% high and 13% for 53 coordination numbers. No formation energy or thermal conductivity was compared.", "properties": {"density": {"bar": "met", "least_change_taken_as_resolved": "12%"}, "Young's modulus": {"bar": "missed, with an error in a change of 21% (23% among films), against a bar of 11% and 64% for predicting no change", "least_change_taken_as_resolved": "26%"}, "refractive index": {"bar": "missed, with an error in a change of 4.1% among films, against a bar of 3.5% and 19% for predicting no change", "least_change_taken_as_resolved": "7%"}, "dielectric constant κ": {"bar": "missed, with an error in a change of 37% (45% among films), against a bar of 15% and 90% for predicting no change", "least_change_taken_as_resolved": "57%"}, "Tauc gap": {"bar": "missed, with an error in a change of 23%, against a bar of 9% and 39% for predicting no change", "least_change_taken_as_resolved": "26%"}, "mean bond length": {"bar": "missed, with an error in a change of 2.7% among films, against a bar of 2% and 22% for predicting no change", "least_change_taken_as_resolved": "4%"}, "mean coordination number": {"bar": "missed, with an error in a change of 13% (15% among films), against a bar of 10% and 69% for predicting no change", "least_change_taken_as_resolved": "17%"}}}, "atoms_in_the_cell": {"Al": 3, "O": 66, "P": 3, "Si": 22, "Ti": 5}, "density_g_per_cm3": 2.363, "youngs_modulus_gpa": 57.789, "mean_coordination": 4.03, "mean_bond_length_angstrom": 1.658, "formation_energy_ev_per_atom": -2.931, "bulk_modulus_gpa": 30.719, "shear_modulus_gpa": 24.353, "failures": [], "structure_from_the_learned_potential": {"cubic_cell_side_angstrom": 11.344, "positions_angstrom": {"Al": [[3.54, 8.954, 7.031], [10.64, 7.089, 5.636], [2.396, 5.161, 0.919]], "O": [[10.501, 8.275, 10.445], [6.832, 1.468, 3.238], [8.635, 4.366, 1.291], [4.285, 5.991, 10.024], [10.952, 10.847, 6.699], [8.993, 6.164, 10.823], [8.669, 8.302, 1.036], [8.959, 6.912, 5.309], [10.664, 3.443, 10.85], [8.064, 9.518, 3.39], [10.331, 0.059, 2.077], [5.256, 3.402, 10.236], [4.574, 10.231, 7.575], [6.216, 8.987, 1.459], [9.266, 4.191, 7.131], [10.566, 8.334, 6.952], [4.268, 2.046, 3.701], [10.799, 6.927, 1.375], [8.879, 0.479, 4.435], [9.82, 1.504, 9.252], [6.522, 5.369, 11.309], [3.57, 9.257, 1.013], [0.079, 7.259, 4.028], [10.572, 4.958, 3.045], [3.408, 5.198, 7.603], [4.418, 7.887, 3.018], [2.804, 11.338, 10.942], [4.189, 8.46, 5.528], [7.546, 0.829, 9.579], [1.555, 4.735, 10.836], [0.651, 10.351, 4.492], [0.619, 1.808, 3.819], [1.6, 5.824, 2.255], [10.093, 10.736, 11.075], [4.75, 10.618, 2.84], [5.477, 6.468, 7.66], [0.64, 10.484, 9.382], [1.969, 11.207, 2.082], [1.472, 0.804, 5.986], [8.057, 10.825, 1.173], [4.241, 0.928, 5.85], [3.255, 7.82, 8.317], [2.864, 0.771, 8.107], [4.318, 5.922, 4.874], [7.72, 2.769, 5.394], [9.192, 10.428, 8.478], [1.933, 9.753, 6.586], [7.939, 5.27, 3.551], [11.332, 5.668, 6.34], [1.344, 2.242, 9.885], [5.303, 1.375, 8.255], [2.453, 3.052, 5.35], [7.043, 5.185, 5.97], [8.609, 9.717, 5.983], [9.144, 1.568, 0.489], [4.959, 3.403, 5.992], [6.894, 3.529, 7.889], [11.293, 3.0, 6.16], [4.052, 4.759, 0.892], [6.459, 10.891, 5.03], [9.14, 2.833, 3.269], [8.396, 1.087, 7.186], [6.467, 7.316, 4.515], [8.15, 3.509, 10.306], [0.213, 4.211, 8.516], [1.029, 9.505, 0.417]], "P": [[8.676, 0.596, 8.535], [9.406, 0.116, 0.875], [0.955, 10.697, 5.979]], "Si": [[5.007, 4.863, 10.946], [8.051, 4.916, 11.263], [7.98, 10.477, 4.73], [7.635, 6.244, 4.828], [0.68, 3.725, 9.973], [9.437, 2.503, 10.502], [4.827, 7.42, 4.523], [9.794, 9.709, 7.054], [4.744, 9.166, 2.121], [3.955, 2.466, 5.214], [7.732, 9.315, 1.836], [10.888, 4.334, 7.038], [4.314, 0.422, 7.429], [8.138, 1.899, 4.114], [1.066, 2.264, 5.325], [11.284, 9.674, 10.579], [0.13, 6.299, 2.748], [9.086, 4.393, 2.833], [4.052, 6.443, 8.478], [7.796, 3.845, 6.581], [9.756, 7.375, 0.256], [2.396, 10.315, 0.774]], "Ti": [[1.856, 0.575, 9.52], [5.389, 0.562, 3.91], [0.542, 0.192, 3.081], [6.364, 2.427, 9.169], [4.84, 5.184, 6.442]]}}, "structure_relaxed_by_dft": {"cubic_cell_side_angstrom": 11.361, "positions_angstrom": {"Al": [[3.524, 8.953, 7.022], [10.655, 7.098, 5.647], [2.403, 5.168, 0.92]], "O": [[10.513, 8.298, 10.477], [6.848, 1.469, 3.248], [8.626, 4.362, 1.287], [4.299, 5.95, 9.989], [10.974, 10.85, 6.704], [9.009, 6.178, 10.852], [8.69, 8.315, 1.067], [8.972, 6.918, 5.316], [10.698, 3.434, 10.903], [8.056, 9.537, 3.409], [10.342, 0.086, 2.079], [5.276, 3.374, 10.244], [4.566, 10.221, 7.575], [6.22, 9.006, 1.46], [9.27, 4.2, 7.14], [10.582, 8.341, 6.961], [4.265, 2.035, 3.719], [10.824, 6.944, 1.38], [8.903, 0.483, 4.44], [9.866, 1.502, 9.285], [6.529, 5.362, 11.297], [3.564, 9.311, 1.027], [0.073, 7.262, 4.041], [10.577, 4.968, 3.039], [3.422, 5.18, 7.566], [4.425, 7.889, 3.009], [2.776, 0.023, 10.953], [4.176, 8.445, 5.525], [7.591, 0.841, 9.582], [1.561, 4.753, 10.855], [0.653, 10.407, 4.491], [0.631, 1.832, 3.848], [1.597, 5.814, 2.258], [10.094, 10.761, 11.103], [4.767, 10.615, 2.885], [5.482, 6.458, 7.636], [0.626, 10.505, 9.399], [1.965, 11.278, 2.092], [1.463, 0.811, 6.024], [8.069, 10.842, 1.187], [4.237, 0.916, 5.866], [3.246, 7.8, 8.293], [2.883, 0.769, 8.127], [4.334, 5.906, 4.86], [7.738, 2.768, 5.407], [9.221, 10.458, 8.489], [1.939, 9.778, 6.571], [7.95, 5.278, 3.553], [11.338, 5.676, 6.356], [1.342, 2.261, 9.883], [5.349, 1.348, 8.242], [2.47, 3.049, 5.396], [7.053, 5.187, 5.97], [8.629, 9.743, 5.994], [9.136, 1.567, 0.482], [5.004, 3.376, 5.991], [6.898, 3.543, 7.904], [11.319, 3.009, 6.205], [4.059, 4.767, 0.872], [6.478, 10.946, 5.071], [9.155, 2.841, 3.273], [8.464, 1.121, 7.205], [6.47, 7.317, 4.526], [8.183, 3.523, 10.302], [0.171, 4.234, 8.556], [1.011, 9.558, 0.441]], "P": [[8.726, 0.612, 8.548], [9.41, 0.124, 0.882], [0.957, 10.724, 5.984]], "Si": [[5.017, 4.843, 10.939], [8.065, 4.921, 11.268], [7.992, 10.505, 4.745], [7.646, 6.251, 4.832], [0.674, 3.741, 10.0], [9.461, 2.511, 10.525], [4.829, 7.417, 4.516], [9.81, 9.72, 7.07], [4.747, 9.184, 2.127], [3.964, 2.454, 5.236], [7.737, 9.33, 1.848], [10.892, 4.347, 7.066], [4.326, 0.403, 7.445], [8.159, 1.904, 4.123], [1.073, 2.276, 5.366], [11.29, 9.702, 10.605], [0.128, 6.306, 2.754], [9.092, 4.398, 2.826], [4.054, 6.429, 8.455], [7.802, 3.846, 6.592], [9.771, 7.393, 0.269], [2.384, 10.368, 0.783]], "Ti": [[1.835, 0.586, 9.52], [5.409, 0.568, 3.925], [0.531, 0.23, 3.087], [6.39, 2.413, 9.171], [4.867, 5.164, 6.422]]}}, "run_times": ["melt and quench on the learned potential PET-MAD-S 1.6 (with VASP's single points, to correct its pressure), 6 runs (99 to 101 atoms): 2,889 to 9,259 s each on 4 vCPUs (AMD EPYC, Intel Xeon).", "r²SCAN+rVV10 relaxation in VASP, 6 runs (99 to 101 atoms): 201 to 1,066 s each on 16 vCPUs (AMD EPYC, Intel Xeon).", "r²SCAN response to a field in VASP, 4 runs (99 to 101 atoms): 1,484 to 2,214 s each on 16 vCPUs (AMD EPYC).", "r²SCAN response to a field in VASP (again, by damped steps, as the Born charges had missed their sum rule), 3 runs (99 atoms): 1,552 to 1,980 s each on 16 vCPUs (AMD EPYC, Intel Xeon).", "r²SCAN+rVV10 force constants in VASP, 4 runs (99 to 101 atoms): 757 to 1,051 s each on 16 vCPUs (AMD EPYC, Intel Xeon).", "r²SCAN+rVV10 elastic constants in VASP, 6 runs (99 to 101 atoms): 971 to 1,372 s each on 16 vCPUs (AMD EPYC, Intel Xeon).", "HSE06 levels in VASP, 4 runs (99 to 101 atoms): 156 to 265 s each on 16 vCPUs (AMD EPYC, Intel Xeon).", "r²SCAN optical spectrum in VASP, 4 runs (99 to 101 atoms): 473 to 826 s each on 16 vCPUs (AMD EPYC, Intel Xeon)."]}